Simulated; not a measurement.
{"formula": "PtSi", "space_group": "P4/nmm", "property": "surface energy and work function", "of": {"face": "(1 0 0)", "termination": "half a plane of PtSi, with PtSi at 1.71 Å beneath it as cut"}, "method": {"name": "r²SCAN on a slab", "program": "dft", "known_error": "In our r²SCAN tests, work functions were 0.2 eV too low on average and up to 0.7 (37 faces of 16 crystals), and five elements' mean surface energies within 21% of measurement; compounds' are untested."}, "notes": ["The surface stress is rough: in our test on one face of a metal, it went from 0.8 to 1.9 N/m with the mesh and the thickness.", "The cut leaves half of one plane on each side, and a face that ends in a whole plane can have very different values.", "The cut breaks 23.6 Pt–Si (2.54 Å) and 11.8 Pt–Pt (3.00 Å) bonds per nm², for the two new faces together.", "The slab is bare and stoichiometric. A learned potential (PET-OMat) chose its cut and starting positions, from which r²SCAN relaxed it. A reconstruction may have been missed, and no other thickness was tried.", "The values leave out spin–orbit coupling."], "values": {"surface_energy_J_per_m2": 1.16, "work_function_eV": 5.03, "tensile_surface_stress_averaged_over_directions_N_per_m": 0.3, "outer_atoms_move_out_from_slab_middle_A": {"Pt": -0.3, "Si": -0.23}}, "measured": ["Measured on PtSi (Pnma): work function 4.97 eV.", "Measured on PtSi (Pnma): work function 5.4 eV (approximate mid-value of reported values)."], "structure": {"origin_choice": 2, "cell": {"a": 3.43, "c": 4.937}, "sites": [["Pt", "2c", 0.25, 0.25, 0.1783], ["Si", "2c", 0.25, 0.25, 0.6674]], "relaxed_in": "r²SCAN", "starting_structure": "a calculated one from the Alexandria database", "slab": {"atoms": 40, "thickness_A": 17.1, "surface_cell": {"a": 4.94, "b": 6.86, "gamma": 90.0}}}, "ground_state": {"method": "r²SCAN", "program": "dft", "energy_above_hull_meV_per_atom": 71, "magnetic_order": "none"}, "notes_on_the_results": {"notes": ["Another cut of this face gives 1.3 J/m².", "The remaining notes are on the crystal's structure and ground state.", "The crystal lies 71 meV per atom above another structure of this formula, a measured one (COD 2106969) in space group Pnma."]}, "run_times": {"this_property": ["The learned potential PET-OMat, first guess at the structure, which DFT may not use (4 atoms): 12 s on 4 vCPUs (AMD EPYC).", "The learned potential PET-OMat, screening and relaxations of candidate slabs, 3 runs (at most 112 atoms): from 42 s (1 face) to 1.8 min (13 faces) on 16 vCPUs (AMD EPYC), summing to 3.2 min.", "r²SCAN relaxation in a fixed cell, 4 runs (cell with vacuum): from 21 s (20 atoms, 88 k-points, 5 steps) to 78 s (40 atoms, 48 k-points, 8 steps) on 16 vCPUs (AMD EPYC), summing to 2.5 min.", "r²SCAN single point, 5 runs: from 11 s (8 atoms, 1,672 k-points) to 65 s (40 atoms, 88 k-points, cell with vacuum) on 16 vCPUs (AMD EPYC), summing to 2.5 min.", "r²SCAN single point, 3 runs: from 18 s (4 atoms, 3,344 k-points) to 32 s (4 atoms, 3,564 k-points) on 4 vCPUs (AMD EPYC), summing to 70 s.", "Together these used 2.3 vCPU-hours.", "These runs were for 4 cuts of its faces together."]}}